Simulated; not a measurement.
{"formula": "KPb2Br5", "space_group": "I4/mcm", "property": "effective masses", "method": {"name": "r²SCAN+rVV10 without spin–orbit coupling or phonons, as the bare bands' conductivity masses, averaged over each edge's carriers at 300 K", "program": "The DFT code and BoltzTraP2 26.3.1", "known_error": "Without spin–orbit coupling, masses in compounds of Tl, Pb, Bi, Po or At can be far off, and in our tests on two lead chalcogenides were about four times the measured ones or more."}, "notes": ["A carrier's mass is the harmonic mean over directions.", "The distance to the next band is the least at one k-point, among the states within 0.1 eV of the edge.", "Spin–orbit coupling on its heavy atoms can change the masses markedly.", "Coordinates of k are in the reciprocal axes of the conventional cell.", "The remaining notes are on the crystal's structure and ground state.", "Without spin–orbit coupling, the gap in r²SCAN+rVV10 of a halide of Tl or Pb is typically about 10% too narrow.", "With spin–orbit coupling a gap in r²SCAN+rVV10 is usually too narrow, so it needn't be nearer the real one than the gap without."], "structure": {"cell": {"a": 8.353, "c": 14.127}, "sites": [["K", "4a", 0, 0, 0.25], ["Pb", "8h", 0.1622, 0.6622, 0], ["Br", "4c", 0, 0, 0], ["Br", "16l", 0.156, 0.656, 0.3596]], "relaxed_in": "r²SCAN+rVV10", "starting_structure": "a calculated one from the Materials Cloud three-dimensional crystals database, as copied in the data set Massive Atomic Diversity"}, "values": {"electron_mass_mₑ": 0.55, "electron_masses_by_direction_mₑ": {"in the ab plane": 0.37, "along c": 12}, "electron_density_of_states_mass_mₑ": 0.97, "effective_density_of_conduction_states_at_300_K_per_cm3": 2.4e+19, "conduction_bottom_at": "zone-boundary point k = (0, 0, 1)", "distance_to_the_next_conduction_band_eV": 0.26, "hole_mass_mₑ": 2.2, "hole_masses_by_direction_mₑ": {"in the ab plane": 2.1, "along c": 2.5}, "hole_density_of_states_mass_mₑ": 6.0, "effective_density_of_valence_states_at_300_K_per_cm3": 3.7e+20, "valence_top_at": "near k = (0.57, 0, 0.01)", "distance_to_the_next_valence_band_eV": 0.0}, "ground_state": {"method": "r²SCAN+rVV10", "program": "dft", "energy_above_hull_meV_per_atom": 0, "magnetic_order": "none"}, "run_times": {"this_property": ["r²SCAN+rVV10 single point with band energies, 6 runs (16 atoms, 3×3×3 k-mesh): from 6 s (bands at 18 k-points) to 27 s (bands at 320 k-points) on 16 vCPUs (AMD EPYC), summing to 1.9 min.", "r²SCAN+rVV10 single point with band energies (16 atoms, 3×3×3 k-mesh, bands at 1 k-point): 8 s on 4 vCPUs (AMD EPYC).", "BoltzTraP2, band interpolation and Boltzmann transport (16 atoms, 9 bands, 610 irreducible k-points): 14 s on 4 vCPUs (AMD EPYC).", "Together these used 33 vCPU-minutes."]}}